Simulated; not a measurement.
{"formula": "Sc3FeB7", "space_group": "Cmcm", "property": "magnetic moments under pressure", "method": {"name": "r²SCAN, from cells of slightly less and more volume with the shape and atoms relaxed, at 0 K", "program": "dft", "known_error": "In our tests of r²SCAN on three strongly magnetic metals, the net moment's fall with pressure was within 12% of the measured one in two of them, but three times too small in YFe₂, and in 29 crystals whose d ln m/d ln V was 1 or more, another meta-GGA found no magnetic order in half, and typically differed by a factor of two in the rest."}, "notes": ["The remaining notes are on the crystal's structure and ground state.", "r²SCAN puts the magnetic metals Cr, Fe and Co too low in energy beside many of their compounds, so one that has been made can seem unstable, most of all where that element is among its competing phases."], "caution": "The crystal's structure or ground state is in some doubt; see the notes after the results.", "structure": {"cell": {"a": 3.237, "b": 14.8, "c": 8.909}, "sites": [["Sc", "4c", 0, 0.2451, 0.25], ["Sc", "8f", 0, 0.1059, 0.5573], ["Fe", "4c", 0, 0.0513, 0.25], ["B", "4c", 0, 0.4488, 0.25], ["B", "8f", 0, 0.2721, 0.5331], ["B", "8f", 0, 0.3689, 0.652], ["B", "8f", 0, 0.4821, 0.5962]], "relaxed_in": "r²SCAN", "starting_structure": "a calculated one from the Alexandria database"}, "values": {"log_moment_slope_with_log_volume": null, "hydrostatic_bulk_modulus_GPa": 199}, "ground_state": {"method": "r²SCAN", "program": "dft", "energy_above_hull_meV_per_atom": 15, "magnetic_order": "ferromagnetic"}, "notes_on_the_results": {"notes": ["With 2% less and more volume (steps of 0.02 in ln V), and the shape and atoms relaxed, in the same magnetic order, the pressure changes by +4.14 and −3.82 GPa, which is a bulk modulus of 199 GPa. Each 1% of volume changes a by 0.33%, b by 0.37% and c by 0.29%.", "The moments are too weak for a slope, at 0.049 μB per atom. From the squeezed cell to the stretched one, the integral of the spin density's size is 0.047, 0.049 and 0.052 μB per atom.", "The remaining notes are on the crystal's structure and ground state.", "DFT often gives a metal weak moments that the real one lacks, so this one's may not be real."]}, "run_times": {"this_property": ["r²SCAN relaxation in a fixed cell, 6 runs (22 atoms, 450 k-points, spin-polarised): from 53 s (2 steps) to 2.0 min (5 steps) on 16 vCPUs (Intel Xeon), summing to 8.3 min."]}}